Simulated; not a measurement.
{"step": "RuOF4* + H* → RuOF3* + HF*", "face": "Ru(0001)", "about": "Part of a network of reactions for the thermal atomic layer deposition of Ru on itself. The slab was cut from the crystal at rev-vdW-DF2's lattice (a = 2.711, c = 4.276 Å), and is 6.4 Å thick, with its lowest 50% of atoms held. In rev-vdW-DF2's tests of this slab with Cl, CO and an adatom, a finer k-mesh than the energies' moved an energy of adsorption by up to 0.01 eV (0.5%), a wider cell (where the site was the same) by 0.01 eV (0.6%), and more held layers by 0.07 eV (3.3%), where the percentages are of those energies' mean size.", "method": "Plane-wave PAW DFT in our DFT code. rev-vdW-DF2 made the structures and vibrations, from starts that learned potentials proposed, and r²SCAN+rVV10, optB88-vdW and RPBE are single points on those structures. optB88-vdW is close kin to rev-vdW-DF2, so their agreement shows little, and RPBE has no dispersion, so it binds large fragments too weakly. A star marks what is adsorbed. Each fragment is alone in its cell on a clean face, where a film that grows is crowded and rough. Energies are electronic, with no zero-point energy unless they say so. The slab is Ru64, with its lowest 32 atoms held, in a cell of 1.02 nm² by 22.5 Å, with a dipole correction. Its k-mesh is 2×2 shifted for structures and 3×3 shifted for energies, which are extrapolated from a Gaussian smearing of 0.2 eV. Each energy had a search for lower electronic states. rev-vdW-DF2's also tested for a magnet, and the other methods have spin only where it found one. Reactants and products are each at their lowest found, and apart, from runs that aren't among those timed here. For a metal complex that any cycle doses, a whole silane, H2, O2, O3 and N2O, that is only among the forms in which it lands from the gas.", "search": "The learned potential PET-MAD began 36 scans and 80 guesses with the bonds half made, and refined the lowest.", "known_errors": ["Against 9 binding energies of H, O and small molecules on Ru, Rh and Ir, derived from measurements, the mean absolute error was 0.33 eV (29% of the mean size) in rev-vdW-DF2, 0.49 (43%) in r²SCAN+rVV10, 0.33 (29%) in optB88-vdW and 0.29 (25%) in RPBE. In rev-vdW-DF2, all of them were too strong. RPBE's error is mostly that of NH₃ and two alkanes, which it binds too weakly or not at all. In rev-vdW-DF2, 7 differences between them of over 0.2 eV (0.61 on average) were 25% off, and 100% had the right sign. So rev-vdW-DF2 missed our pass mark (0.2 eV and 25%, with differences under 50% off and 85% right in sign). Trends between faces are barely tested. No measured case had a halogen, a precursor or a large ligand, or was on Mo or a compound.", "In all 26 whole reactions that were checked against tabulated enthalpies (of metal halides, carbonyls and RuO₄), all four methods put the way from the gaseous precursor to the film too far uphill, by a mean 1.6 to 1.9 eV a molecule (47% to 57% of the mean size). Their spread doesn't show this error, and how it's shared among the steps is unknown.", "A random 162 steps were searched again on PET-MAD alone, about three times as hard and from another seed. In rev-vdW-DF2 its top was over 0.1 eV lower (about 14% of a typical barrier) in 24, and that much higher in 11. Only 10 of the lower ones were converged saddles that lead to the products, and those were at most 0.5 eV lower.", "As a test of the program alone, VASP made r²SCAN+rVV10 single points on the same structures for 1099 steps of smaller fragments without spin. Its barriers differed from our DFT code's by a mean 0.004 eV (0.6% of their mean size), and by at most 0.03."], "outcome": "Its barrier is unknown, which doesn't show that the step is slow. The search with the potential found no path from these reactants to these products.", "reaction_energy_eV": {"rev-vdW-DF2": 0.38, "r²SCAN+rVV10": 0.52, "optB88-vdW": 0.35, "RPBE": 0.01, "range": "0.51 eV, 162% of their mean size (0.17 eV without RPBE)", "signs": "too near zero to tell"}, "run_times": ["a search for a fragment's poses with the learned potential PET-MAD (70 atoms): 624 s on 16 vCPUs (AMD EPYC).", "a search for a step's saddles with the learned potential PET-MAD (71 atoms): 6,522 s on 16 vCPUs (AMD EPYC)."]}